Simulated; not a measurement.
{"formula": "YFeGe2", "space_group": "P2_1/m", "property": "a calculation that gave no result", "of": {"calculation": "a search for hops in a learned potential", "settings": {"ion": "Ge", "by": "vacancy"}}, "method": {"name": "a search for hops in a learned potential, for the crystal as relaxed in r²SCAN", "program": "UPET 0.3.1, and the DFT code"}, "notes": ["The remaining notes are on the crystal's structure and ground state.", "r²SCAN puts the magnetic metals Cr, Fe and Co too low in energy beside many of their compounds, so one that has been made can seem unstable, most of all where that element is among its competing phases.", "r²SCAN can give a metal moments that are too large, or that the real one lacks, and can choose the wrong order."], "caution": "The crystal's structure or ground state is in some doubt; see the notes after the results.", "structure": {"cell": {"a": 4.321, "b": 4.196, "c": 8.292, "beta": 103.56}, "sites": [["Y", "2e", 0.1366, 0.25, 0.2147], ["Fe", "2e", 0.369, 0.25, 0.6227], ["Ge", "2e", 0.423, 0.25, 0.9056], ["Ge", "2e", 0.7991, 0.25, 0.4996]], "relaxed_in": "r²SCAN", "starting_structure": "a calculated one from the Materials Project"}, "ground_state": {"method": "r²SCAN", "program": "dft", "energy_above_hull_meV_per_atom": 81, "magnetic_order": "antiferromagnetic"}, "notes_on_the_results": {"notes": ["No barrier is given for Ge by vacancies, since the lowest path that was found between Ge's own sites needs a hop of 2.61 Å, while Fe's lie 2.30 Å from them, so that a cycle of jumps through those, which isn't tried, may be lower. So DFT had no sound path to calculate. The search ran in the learned potential PET-OMat, in a supercell of 64 atoms that repeats every 10.2 Å, with the crystal's lattice held. The vacancy and its saddles were then relaxed again in a cell of 320 atoms (17.3 Å), whose energies are given. The vacancy can rest in several forms. The lowest turned up only along one of the paths, and is at Ge2 (1 atom of Fe has moved 1.9 Å). Another, which is 0.56 eV higher, is at Ge2 (1 atom of Fe has moved 1.0 Å). Another, which is 1.38 eV higher, is at Ge1. Energies are counted from the vacancy's lowest form. The vacancy's lowest hops are one from Ge1 to Ge1, of 2.61 Å, with its saddle at 1.54 eV; one from Ge2 to Ge2, of 2.72 Å in the ab plane, at 2.00 eV; one from Ge2 to Ge1, of 3.79 Å in the ac plane, at 2.52 eV; one from Ge2 to Ge2, of 3.33 Å in the ab plane, at 2.99 eV; one from Ge2 to Ge1, of 4.07 Å along [1 0 −1], at 3.01 eV. Of 13 candidate hops, 8 were followed to a saddle. As the potential relaxes them, without DFT, the hops that it followed to a saddle cross the crystal along b at 1.54 eV, which fails a check and may be far off. That figure doesn't count as a value. Every barrier, place, length and energy here, but the perfect crystal's, comes from structures that the learned potential relaxed and DFT didn't. Within one search, any second potential only recalculates the energies, with no atom moved, and its figures aren't given here.", "The remaining notes are on the crystal's structure and ground state.", "The crystal's relaxation began in space group Cmcm with 8 atoms in the primitive cell, and didn't keep that symmetry.", "Against the structure on which the magnetic orders were first compared, the lowest one's relaxation strains the crystal by up to 2.9% and shifts atoms by up to 0.25 Å."]}, "run_times": {"this_calculation": ["The learned potential PET-OMat, relaxations and nudged elastic bands for a vacancy's hops (63 atoms, at least 8 paths, minima and saddles relaxed again with 319 atoms): 12 min on 16 vCPUs (AMD EPYC)."]}}